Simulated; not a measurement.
{"material": "amorphous Co₇₃Zr₁₅B₁₂", "nominal_atomic_percent": {"B": 12.0, "Co": 73.0, "Zr": 15.0}, "how_its_cells_were_made": "The learned potential PET-OMat-S 1.0 cooled 4 melts of about 100 atoms (starting temperature 3300 to 3500 K) at 91 to 96 K/ps, with its pressure corrected to DFT's, to 45% of their starting temperature, and then to 300 K in a few ps. VASP, in r²SCAN at one k-point, with collinear spin from a ferromagnetic start, then relaxed each glass's atoms and volume at 0 K. So fast a quench leaves more disorder than a real glass has, and the composition may really crystallise or unmix.", "cell": "Number 3 of 4. One cell's values scatter about the glass's.", "atoms_in_the_cell": {"B": 12, "Co": 72, "Zr": 15}, "structure": {"method": "A learned potential's quench, relaxed in r²SCAN by VASP.", "cubic_cell_side_angstrom": 10.577, "positions_angstrom": {"B": [[6.64, 7.22, 5.99], [7.03, 9.42, 0.94], [4.11, 7.54, 1.58], [3.49, 6.14, 9.55], [0.54, 8.64, 5.74], [2.63, 4.6, 9.42], [3.59, 0.22, 0.3], [2.45, 1.38, 4.92], [8.44, 10.04, 4.72], [1.11, 8.05, 9.42], [5.99, 1.75, 1.49], [6.83, 0.19, 4.3]], "Co": [[2.75, 7.46, 0.18], [2.6, 6.85, 2.73], [9.07, 10.3, 8.08], [7.85, 3.9, 4.28], [3.37, 2.65, 10.53], [2.82, 7.71, 8.32], [8.49, 0.28, 2.74], [2.49, 8.03, 6.01], [0.56, 6.87, 7.2], [5.9, 8.01, 2.26], [2.32, 9.61, 9.83], [9.52, 5.59, 0.6], [7.15, 8.47, 7.56], [5.48, 0.12, 7.8], [7.3, 5.49, 9.78], [2.21, 0.43, 3.18], [7.8, 2.59, 2.2], [6.39, 3.08, 10.52], [5.52, 4.21, 4.0], [0.98, 5.02, 2.55], [4.83, 5.88, 2.47], [6.01, 10.35, 2.33], [2.93, 5.07, 0.88], [4.81, 3.49, 1.73], [7.31, 1.51, 8.71], [0.1, 9.92, 9.97], [3.01, 5.56, 7.58], [3.23, 9.33, 1.75], [5.44, 0.88, 10.35], [7.02, 3.94, 8.14], [4.05, 1.21, 1.94], [9.74, 3.73, 2.04], [7.32, 9.82, 9.49], [9.54, 1.36, 9.52], [4.98, 8.59, 6.72], [4.72, 4.43, 9.68], [1.98, 8.69, 3.84], [3.52, 0.91, 8.99], [3.19, 9.85, 7.43], [3.73, 2.48, 4.06], [10.37, 9.62, 4.1], [3.58, 1.47, 6.58], [10.11, 4.1, 4.79], [6.4, 4.91, 6.05], [4.03, 4.03, 6.0], [0.09, 7.15, 4.45], [0.71, 9.17, 7.69], [1.64, 10.42, 5.66], [8.61, 3.3, 10.37], [9.33, 5.72, 3.29], [7.46, 10.57, 6.44], [0.75, 4.35, 7.6], [6.69, 8.78, 4.79], [2.11, 2.86, 2.13], [1.14, 6.04, 9.48], [9.95, 1.48, 1.2], [1.73, 0.93, 0.7], [2.87, 3.19, 8.03], [6.98, 6.29, 4.09], [9.96, 0.29, 6.06], [1.52, 2.75, 6.02], [7.32, 7.56, 0.27], [7.65, 0.92, 0.58], [6.01, 1.89, 3.49], [3.23, 4.56, 3.33], [9.0, 9.52, 0.73], [9.44, 5.0, 8.8], [0.34, 10.08, 1.97], [9.12, 8.55, 6.11], [8.3, 1.63, 4.67], [5.14, 2.48, 8.45], [5.17, 6.44, 0.22]], "Zr": [[1.15, 1.13, 8.11], [5.53, 6.33, 7.98], [0.73, 3.5, 10.4], [1.75, 5.34, 5.22], [0.16, 1.81, 3.84], [8.42, 8.18, 2.95], [4.49, 6.79, 4.83], [9.27, 7.63, 9.08], [8.8, 5.88, 6.29], [9.2, 2.71, 7.03], [4.32, 10.18, 4.55], [0.51, 7.5, 1.34], [7.18, 5.12, 1.73], [4.94, 8.86, 9.95], [6.06, 2.2, 6.03]]}}, "density": {"method": "The volume that VASP's r²SCAN gave after the learned potential's quench.", "known_error": "Against 31 measured amorphous metals it was 3% high on average, and its root-mean-square error in a change was 9%.", "g_per_cm3": 8.06}}